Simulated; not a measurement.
{"formula": "Y8Sn3Te4Se", "space_group": "R-3m", "property": "Bader charges", "method": {"name": "r²SCAN+rVV10, with Bader's analysis of the density", "program": "our DFT code", "known_error": "In our tests on over 100 crystals, our DFT code's and VASP's mean charges of an element differed by 0.01 e in the median, and by about 0.3 e at most, in perchlorates, where our DFT code's match a calculation with all the electrons."}, "notes": ["A Bader charge is not an oxidation state: in a salt it's usually smaller, and in an alloy it also counts how the atoms share the space.", "Our own script averages the atoms' charges, and gives any maximum of the density on a bond between two like atoms of a non-metal or metalloid to those atoms.", "Electrons between the atoms, as in an electride, count as an atom's unless the density has a maximum there.", "The values leave out spin–orbit coupling."], "structure": {"cell": {"a": 8.666, "c": 21.366}, "sites": [["Y", "6c", 0, 0, 0.2456], ["Y", "18h", 0.1665, 0.8335, 0.5774], ["Sn", "9d", 0.5, 0, 0.5], ["Te", "3a", 0, 0, 0], ["Te", "9e", 0.5, 0, 0], ["Se", "3b", 0, 0, 0.5]], "relaxed_in": "r²SCAN+rVV10", "starting_structure": "a calculated one from the Alexandria database"}, "values": {"mean_charges_e": {"Y": 1.69, "Sn": -2.02, "Te": -1.47, "Se": -1.56}, "mean_basin_volumes_Å3": {"Y": 17.2, "Sn": 41.5, "Te": 41.7, "Se": 34.7}}, "ground_state": {"method": "r²SCAN+rVV10", "program": "our DFT code", "energy_above_hull_meV_per_atom": 7, "magnetic_order": "none"}, "run_times": {"this_property": ["Our DFT code, r²SCAN+rVV10 single point with Bader charges (16 atoms, 8×8×8 k-mesh): 33 s on 16 vCPUs (AMD EPYC)."]}}